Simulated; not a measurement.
{"formula": "YMgB", "space_group": "Cmcm", "property": "optical response and colour of a metal", "method": {"name": "r²SCAN", "program": "dft", "known_error": "In our tests on 21 metals, its reflectance near 633 nm missed the measured one by 4 percentage points in the median, but by 19 to 28 in copper, TiN and AuAl₂, and in an earlier test by 38 in VN."}, "notes": ["The spectrum is that of independent particles, without local fields or spin–orbit coupling. The free electrons' damping isn't calculated, but taken as 0.1 eV. The transitions between bands are smeared by 0.1 eV, and their lifetimes, which would smooth peaks and dips, are left out.", "A reflectance is a flat surface's at normal incidence, and the colour is that of its mirror reflection in daylight. They and ε are means over polarisations. The film is free-standing and has that mean ε, and the sunlight is AM1.5G. The sphere is far smaller than the wavelength, and a value for a range is a mean over photon energy.", "The lowest plasmon is taken as the first energy at which ε₁ rises through zero with an ε₂ under 2, or under 5 if that zero is sharp. The strongest peak of energy loss can lie far higher. Over 8 eV ε₁ often grazes zero, so the plasmon can be many eV wide, and another zero could have counted. Its energy hasn't been tested against measurement."], "structure": {"cell": {"a": 3.581, "b": 20.126, "c": 3.222}, "sites": [["Y", "4c", 0, 0.0801, 0.25], ["Mg", "4c", 0, 0.2968, 0.25], ["B", "4c", 0, 0.4849, 0.25]], "relaxed_in": "r²SCAN", "starting_structure": "a calculated one from the Alexandria database"}, "values": {"unscreened_plasma_energy_of_free_electrons_eV": 4.62, "least_unscreened_plasma_energy_over_polarisations_eV": 3.69, "polarisation_of_plasmon_and_onset": "along c", "lowest_plasmon_eV": 14.18, "interband_onset_eV": null, "reflectance_percent": {"450 nm": 57, "550 nm": 59, "633 nm": 62, "650 nm": 63}, "permittivity_at_633_nm": {"ε1": -8.7, "ε2": 17}, "interband_ε2": {"0.5 eV": 54, "0.75 eV": 28, "1 eV": 23, "1.25 eV": 23, "1.5 eV": 31, "2 eV": 16, "3 eV": 8.5, "5 eV": 4.0}, "plasmonic_quality_−ε1/ε2_at_633_nm": 0.52, "colour_CIELAB": {"L*": 82, "a*": 0, "b*": 2, "C*": 2}, "sunlight_absorbed_by_an_opaque_piece_percent": 37, "daylight_through_a_10_nm_film_percent": 29, "width_of_hyperbolic_range_eV": 0.0, "absorption_of_a_small_sphere_in_water_um2_per_um3": {"400 to 700 nm": 21, "700 to 1350 nm": 5.3}, "mean_interband_ε2_from_800_to_2500_nm": 28}, "ground_state": {"method": "r²SCAN", "program": "dft", "energy_above_hull_meV_per_atom": 34, "magnetic_order": "none"}, "notes_on_the_results": {"notes": ["The free electrons' plasma energy is 4.62 eV (4.1 along a, 3.7 along b and 5.8 along c). The plasmon is given for light polarised along c, where the crystal conducts best. That polarisation's ε₁ first rises through zero at 1.26 eV, but with an ε₂ of 19 that is too damped to count as a plasmon. The lowest zero that is sharp, or has little loss, is the plasmon at 14.18 eV.", "Up to 8 eV, the mean ε₂ of the transitions between bands has a local peak of 31 at 1.5 eV. For light polarised along c, the ε₂ of the transitions between bands is already over 1 at 0.3 eV, the lowest energy that is looked at, so no onset is given. A clear window, in which it stays under 1 just above the plasmon, is looked for only where the plasmon lies under 5 eV.", "At 633 nm, by axis, ε is −4.9 + 14i along a, −9.2 + 15i along b and −12 + 21i along c. Depending on the polarisation, it reflects 56% along a, 64% along b and 67% along c, a contrast of 11 points.", "Between 0.5 and 5 eV, a small sphere of it in water absorbs with its most prominent peak at 4.72 eV, where its cross-section for each volume is 114 μm² per μm³ and ε is −2.5 + 3.6i for the polarisation that absorbs most. The sphere's plasmon needs ε₁ near −3.5 and a small ε₂.", "From 7.59 eV to 7.87 eV, ε₁ is negative for one polarisation and positive for another, and that is the widest of several such stretches. But to count as hyperbolic it has to be larger in size than ε₂ in both, and no such range is 0.05 eV wide. Within that stretch it comes nearest at 7.76 eV, where ε is −1.2 + 2.5i along a, −1.3 + 2.4i along b and 0.41 + 3.0i along c."]}, "run_times": {"this_property": ["r²SCAN single point with independent-particle optics (6 atoms, 560 k-points, 280-point k-mesh for the optics, 71 bands, k·p interpolation between the k-points): 54 s on 4 vCPUs (AMD EPYC)."]}}